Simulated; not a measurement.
{"molecule": "Ag(OH)", "what": "How hydroxosilver ionises, takes up an electron and breaks into ions, in the gas", "formula": "HAgO", "ligands": {"OH": "hydroxo"}, "about": "Each species is calculated as one molecule in vacuum, in its lowest form found. Molecules are chosen to fill series, and some have never been made.", "series": ["The ions of M(OH), in the gas", "The ions of AgX, in the gas", "Ions by the loss of OH from M(OH), in the gas", "Ions by the loss of X from AgX, in the gas"], "method": {"program": "PySCF 2.15.1, with density fitting. Our own code converges most of its orbitals, by direct minimisation, moves the atoms, and does some of its sums in a faster order.", "structures": "Relaxed in ωB97X-D3(BJ) and def2-TZVP (def2-SVP on C and H past 12 atoms), with core potentials beyond Kr, and with diffuse s and p functions for an anion. Differences of its forces gave the harmonic vibrations. Hirshfeld's charges and spins rest on spherical, spin-restricted Hartree–Fock atoms in their ground configurations, with fractional fillings.", "search": "A neutral's shapes, conformers and spins were searched with the learned potential OrbMol-v2, and then with DFT. Each ion was relaxed in its likely spins, first in def2-SVP, from the neutral's structure, from forms that the potential proposed and, with up to 8 atoms, from stretched and bent ones. It's the lowest form that any start reached, even if its bonds changed. Other isomers weren't searched for, and may lie lower.", "energies": "Differences of single points on those structures, with all electrons and scalar relativity (X2C), in x2c-TZVPPall with diffuse s, p and d functions (on H, x2c-TZVPall with a diffuse s). Each electronic state is the lowest found in ωB97X-D3(BJ), and the other methods start from it. Open shells are unrestricted, and so is a singlet where that was found to lower it. The main method is ωB97M-V, whose VV10 term is added after convergence, and B2GP-PLYP is a double hybrid. Each species has the spin that is lowest in ωB97M-V, unless all three other functionals put another lower. PBE0, and r²SCAN more so, tend to spread a hole or an extra electron too widely, which makes such ions too stable. An anion counts only if it holds its electron, in ωB97M-V and at its own structure, since the energy of one that doesn't depends on the basis.", "CCSD(T)": "On BHandHLYP's determinant of the same state, in x2c-QZVPPall with diffuse s to f functions (on H, x2c-TZVPPall with diffuse s and p). The empty orbitals are cut to the natural ones with fillings over about 10⁻⁴, and MP2 adds the rest. The valence is correlated, with the outer core of groups 1 to 12 and the filled d shell of groups 13 and 14. It isn't extrapolated to a complete basis.", "shared_terms": "Every method's value includes the same spin–orbit shift, from two-component X2C with Boettger's screening, in a split-valence basis, with 30% exact and 70% non-collinear Slater exchange, whose spin part is scaled where a transition metal's spin would otherwise change. In tests that scaling itself lowered a state by up to 0.14 eV (2% of an ionisation energy), and which states had it isn't recorded. The shift can also miss much of a degenerate level's lowering, which matters most in small radicals of heavy metals. Adiabatic values and thresholds are for 0 K, with the same unscaled zero-point energies. Vertical ones have none. An affinity is positive where the anion lies below the neutral.", "neutrals_whose_search_was_refined_in_PBE0-D3(BJ)_in_dft": ["Ag(OH)", "OH"]}, "checks_against_measurements": ["On 24 measured vertical ionisation energies of transition metals' compounds (d⁰ and d¹⁰ halides and oxides, metallocenes and two carbonyls), ωB97M-V is off by a mean of 0.22 eV (2.3%), which passes the limit of 5% that was set beforehand, as do its trends. It had no case like this one, so this counts as unchecked.", "On 23 measured adiabatic ionisation energies of transition metals' compounds (small oxides, carbonyls, Cp compounds and three monofluorides), ωB97M-V is off by a mean of 0.22 eV (2.9%), which passes the limit of 5% that was set beforehand, as do its trends. It had no case like this one, so this counts as unchecked.", "On 36 measured adiabatic electron affinities of transition metals' compounds (mostly oxides and carbonyls, with only two halides), ωB97M-V is off by a mean of 0.20 eV (9.8%), which passes the limit of 12% that was set beforehand, as do its trends. It had no case like this one, so this counts as unchecked.", "On 14 measured vertical detachment energies (two thirds of them of metal halides' closed-shell anions), ωB97M-V is off by a mean of 0.13 eV (2.7%), but that is too few to judge. It gave no value for 1 more. Its mean signed error is -2.0%, and its largest is 0.22 eV. Its differences between related molecules are 17% off, and 5 of the 5 that are clearly not zero have the right sign. The other methods' mean errors are PBE0-D3(BJ) 11.1% on 14, r²SCAN-D4 15.0% on 14, B2GP-PLYP-D3(BJ) 5.4% on 14, CCSD(T) 1.2% on 14.", "On 16 measured thresholds of dissociative ionisation (of halomethanes, three hydrides and three carbonyls), ωB97M-V is off by a mean of 0.25 eV (2.1%), which passes the limit of 3% that was set beforehand, as do its trends. It had no case like this one, so this counts as unchecked.", "Vertical affinities and the other thresholds have no check of their own."], "check_of_the_search": "120 of these molecules, of up to 25 atoms, were drawn at random and calculated again from other starts, with twice the search. Of 63 main-group ones, 59 kept their ionisation energies and adiabatic affinity within 0.05 eV (about 0.5% of an ionisation energy), and in 1 a value changed by over 0.2 eV or only one search found the ion. Of 57 with a transition metal, 54 kept their ionisation energies and adiabatic affinity within 0.05 eV (about 0.5% of an ionisation energy), and in none a value changed by over 0.2 eV or only one search found the ion.", "check_in_a_second_code": "Psi4 1.11 repeated ωB97M-V's single points for 56 small molecules drawn at random, from its own first guess and with no search for the electronic state. Of 99 adiabatic ionisation energies and affinities, 88 agree within 0.02 eV (about 0.2% of an ionisation energy, or 1% of an affinity), and 9 differ by over 0.1 eV. In 8 of those Psi4's total energies are the higher, as they would be if it stopped in a higher state. The median difference is 0.3 meV. ", "ionisation": {"vertical_ionisation_energy": {"eV": {"ωB97M-V": 9.08, "PBE0-D3(BJ)": 9.07, "r²SCAN-D4": 9.12, "B2GP-PLYP-D3(BJ)": 9.21, "CCSD(T)": 9.25}, "agreement": "They agree on its sign, and span 0.18 eV (2% of ωB97M-V's).", "of_which_eV": {"spin–orbit": 0.0}}, "adiabatic_ionisation_energy": {"eV": {"ωB97M-V": 8.8, "PBE0-D3(BJ)": 8.85, "r²SCAN-D4": 9.0, "B2GP-PLYP-D3(BJ)": 8.93, "CCSD(T)": 8.99}, "agreement": "They agree on its sign, and span 0.20 eV (2% of ωB97M-V's).", "of_which_eV": {"zero-point": -0.05, "spin–orbit": 0.0}}, "the_ion's_relaxation_from_the_neutral's_structure_in_ωB97M-V_eV": -0.24, "the_orbital_that_is_emptied_in_ωB97M-V": {"percent_on": {"O 2p": 92, "Ag 4d": 6}, "rms_radius_Å": 1.1, "without_that_electron_it_is_a": "doublet"}}, "attachment": {"vertical_electron_affinity": {"eV": {"ωB97M-V": 0.93, "PBE0-D3(BJ)": 1.07, "r²SCAN-D4": 1.17, "B2GP-PLYP-D3(BJ)": 1.03, "CCSD(T)": 1.08}, "agreement": "They agree on its sign, and span 0.24 eV (26% of ωB97M-V's).", "of_which_eV": {"spin–orbit": 0.0}}, "adiabatic_electron_affinity": {"eV": {"ωB97M-V": 1.02, "PBE0-D3(BJ)": 1.15, "r²SCAN-D4": 1.25, "B2GP-PLYP-D3(BJ)": 1.12, "CCSD(T)": 1.15}, "agreement": "They agree on its sign, and span 0.23 eV (23% of ωB97M-V's).", "of_which_eV": {"zero-point": 0.02, "spin–orbit": 0.0}}, "anion's_vertical_detachment_energy": {"eV": {"ωB97M-V": 1.09, "PBE0-D3(BJ)": 1.22, "r²SCAN-D4": 1.32, "B2GP-PLYP-D3(BJ)": 1.19, "CCSD(T)": 1.23}, "agreement": "They agree on its sign, and span 0.23 eV (21% of ωB97M-V's).", "of_which_eV": {"spin–orbit": 0.0}}, "the_ion's_relaxation_from_the_neutral's_structure_in_ωB97M-V_eV": -0.08, "the_extra_electron's_orbital_in_the_relaxed_anion_in_ωB97M-V": {"percent_on": {"Ag 5s": 74, "O 2p": 8, "beyond the free atoms' filled and partly filled shells": 15}, "rms_radius_Å": 2.4, "without_that_electron_it_is_a": "singlet"}}, "breaking": {"a_threshold_is": "The least energy that an electron has to bring, for two parts at rest in their lowest forms. An ion can appear later than that, since no barrier or rate of breaking is calculated, and attachment happens only at the molecule's resonances, which aren't calculated either. A negative threshold means that the step gives out energy. To break a bond into neutrals or an ion pair, an electron usually has to excite the molecule first, which can take several eV more than the energy given. Only the breaks that are listed were calculated, and another, such as one within a ligand or the loss of H2 or HX, may need less.", "breaks": [{"parts": [{"species": "Ag", "name": "silver atom", "spins": {"Ag": "doublet", "Ag⁺": "singlet", "Ag⁻": "singlet"}, "in_ωB97M-V_eV": {"adiabatic ionisation energy": 7.26, "adiabatic electron affinity": 1.09}}, {"species": "OH", "name": "hydroxyl radical", "spins": {"OH": "doublet", "OH⁺": "triplet", "OH⁻": "singlet"}, "in_ωB97M-V_eV": {"adiabatic ionisation energy": 12.98, "adiabatic electron affinity": 1.7}}], "thresholds": [{"bond dissociation energy at 0 K": "Ag(OH) → Ag + OH", "eV": {"ωB97M-V": 2.45, "PBE0-D3(BJ)": 2.19, "r²SCAN-D4": 2.32, "B2GP-PLYP-D3(BJ)": 2.31, "CCSD(T)": 2.39}, "agreement": "They agree on its sign, and span 0.26 eV (11% of ωB97M-V's).", "of_which_eV": {"zero-point": -0.09, "spin–orbit": 0.0}}, {"dissociative ionisation": "e⁻ + Ag(OH) → Ag⁺ + OH + 2 e⁻", "eV": {"ωB97M-V": 9.71, "PBE0-D3(BJ)": 9.82, "r²SCAN-D4": 10.11, "B2GP-PLYP-D3(BJ)": 9.86, "CCSD(T)": 9.94}, "agreement": "They agree on its sign, and span 0.40 eV (4% of ωB97M-V's).", "of_which_eV": {"zero-point": -0.09, "spin–orbit": 0.01}, "dissociation_energy_of_Ag(OH)⁺_into_these_in_ωB97M-V_eV": 0.91}, {"dissociative ionisation": "e⁻ + Ag(OH) → Ag + OH⁺ + 2 e⁻", "eV": {"ωB97M-V": 15.42, "PBE0-D3(BJ)": 15.14, "r²SCAN-D4": 15.31, "B2GP-PLYP-D3(BJ)": 15.23, "CCSD(T)": 15.31}, "agreement": "They agree on its sign, and span 0.28 eV (2% of ωB97M-V's).", "of_which_eV": {"zero-point": -0.13, "spin–orbit": 0.0}, "dissociation_energy_of_Ag(OH)⁺_into_these_in_ωB97M-V_eV": 6.62}, {"dissociative attachment": "e⁻ + Ag(OH) → Ag⁻ + OH", "eV": {"ωB97M-V": 1.36, "PBE0-D3(BJ)": 1.07, "r²SCAN-D4": 1.1, "B2GP-PLYP-D3(BJ)": 1.16, "CCSD(T)": 1.11}, "agreement": "They agree on its sign, and span 0.29 eV (21% of ωB97M-V's).", "of_which_eV": {"zero-point": -0.09, "spin–orbit": 0.0}, "dissociation_energy_of_Ag(OH)⁻_into_these_in_ωB97M-V_eV": 2.38}, {"dissociative attachment": "e⁻ + Ag(OH) → Ag + OH⁻", "eV": {"ωB97M-V": 0.74, "PBE0-D3(BJ)": 0.61, "r²SCAN-D4": 0.7, "B2GP-PLYP-D3(BJ)": 0.57, "CCSD(T)": 0.61}, "agreement": "They agree on its sign, and span 0.17 eV (23% of ωB97M-V's).", "of_which_eV": {"zero-point": -0.08, "spin–orbit": 0.0}, "dissociation_energy_of_Ag(OH)⁻_into_these_in_ωB97M-V_eV": 1.76}, {"ion pair": "e⁻ + Ag(OH) → Ag⁺ + OH⁻ + e⁻", "eV": {"ωB97M-V": 8.01, "PBE0-D3(BJ)": 8.24, "r²SCAN-D4": 8.49, "B2GP-PLYP-D3(BJ)": 8.12, "CCSD(T)": 8.17}, "agreement": "They agree on its sign, and span 0.48 eV (6% of ωB97M-V's).", "of_which_eV": {"zero-point": -0.08, "spin–orbit": 0.01}}]}], "notes": ["In ωB97M-V the lowest dissociative ionisation here is e⁻ + Ag(OH) → Ag⁺ + OH + 2 e⁻, at 9.71 eV. It's the lowest in the other methods too.", "In ωB97M-V the lowest dissociative attachment here is e⁻ + Ag(OH) → Ag + OH⁻, at 0.74 eV. It's the lowest in the other methods too."]}, "structures": [{"species": "Ag(OH)", "spin": "singlet", "in_ωB97X-D3(BJ)": {"parts": [{"part": "Ag", "count": 1, "Hirshfeld_charge_e": 0.4}, {"part": "OH", "count": 1, "distances_Å": {"Ag–O": 2.014}, "Hirshfeld_charge_e": -0.4}], "zero_point_energy_eV": 0.319, "harmonic_wavenumbers_cm⁻¹": "517 754 3877", "atoms_Å": "Ag 0.000 0.000 0.000; O -0.049 -1.475 1.370; H -0.373 -1.127 2.205"}}, {"species": "Ag(OH)⁺", "spin": "doublet", "⟨S²⟩_in_ωB97M-V": 0.75, "starts_relaxed": {"by the learned potential": 18, "by DFT": 5}, "in_ωB97X-D3(BJ)": {"parts": [{"part": "Ag", "count": 1, "Hirshfeld_charge_e": 0.8, "Hirshfeld_spin": 0.02}, {"part": "OH", "count": 1, "distances_Å": {"Ag–O": 2.268}, "Hirshfeld_charge_e": 0.2, "Hirshfeld_spin": 0.98}], "zero_point_energy_eV": 0.271, "harmonic_wavenumbers_cm⁻¹": "236 467 3676", "atoms_Å": "Ag 0.000 0.000 0.000; O -0.045 -1.603 1.603; H -0.338 -1.504 2.534"}}, {"species": "Ag(OH)⁻", "spin": "doublet", "⟨S²⟩_in_ωB97M-V": 0.75, "starts_relaxed": {"by the learned potential": 14, "by DFT": 5}, "in_ωB97X-D3(BJ)": {"parts": [{"part": "Ag", "count": 1, "Hirshfeld_charge_e": -0.44, "Hirshfeld_spin": 0.91}, {"part": "OH", "count": 1, "distances_Å": {"Ag–O": 2.142}, "Hirshfeld_charge_e": -0.56, "Hirshfeld_spin": 0.09}], "zero_point_energy_eV": 0.299, "harmonic_wavenumbers_cm⁻¹": "374 597 3851", "atoms_Å": "Ag 0.000 0.000 0.000; O 0.023 -1.592 1.434; H -0.348 -1.227 2.243"}}], "run_times": ["ωB97X-D3(BJ) relaxations of a neutral species, with its vibrations, and its single points in four functionals and with spin–orbit coupling, and its ions at that structure, its Hartree–Fock orbitals and its dipole in small fields, in PySCF, 3 runs (1 to 3 atoms): 21 to 134 s each on 4 vCPUs (AMD EPYC).", "CCSD(T) in a quadruple-zeta basis, in PySCF, 3 runs (3 atoms): 106 to 159 s each on 8 vCPUs (AMD EPYC, Intel Xeon).", "search over the ions' shapes, conformers and spins, with the learned potential OrbMol-v2 (3 atoms): 22 s on 4 vCPUs (AMD EPYC).", "ωB97X-D3(BJ) relaxations of a cation, with its vibrations, and its single points in four functionals and with spin–orbit coupling, in PySCF, 3 runs (1 to 3 atoms): 16 to 108 s each on 4 vCPUs (AMD EPYC).", "ωB97X-D3(BJ) relaxations of an anion, with its vibrations, and its single points in four functionals and with spin–orbit coupling, in PySCF, 3 runs (1 to 3 atoms): 16 to 143 s each on 4 vCPUs (AMD EPYC).", "CCSD(T) in a quadruple-zeta basis, in PySCF, 6 runs (1 to 2 atoms): 8 to 39 s each on 4 vCPUs (AMD EPYC)."]}